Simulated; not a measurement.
{"formula": "Cu2SiO3", "space_group": "Cmc2_1", "property": "Seebeck coefficient against doping and temperature", "of": {"carriers": "electrons"}, "method": {"name": "Boltzmann equation at a constant relaxation time, on HSE06's bands with spin–orbit coupling, as our own script fitted them to its levels and r²SCAN's", "program": "The DFT code and BoltzTraP2 26.3.1", "known_error": "In our only tests with gaps over 1 eV in r²SCAN, on three oxides and TiCoSb, whose gaps reach 2.2 eV, it fell short of all 14 measured coefficients, typically by a third."}, "notes": ["BoltzTraP2 interpolated the bands from 204 k-points that symmetry leaves distinct, and misses further points near the edges by about 2 meV.", "Each mass is that of one parabolic band with as many electrons and the same conductivity or Seebeck coefficient.", "The values without an axis are for grains of all orientations side by side.", "While one sign of carrier conducts, the coefficient depends on how the relaxation time changes with energy, and not on its length. The second set of values has scattering in proportion to the density of states, which in doped crystals missed measurements by more, nearly always falling short, and sometimes had the wrong sign.", "The highest power factor is sought among the dopings of 10¹⁷ to 10²¹ per cm³ that give the coefficient the carriers' own sign, and leave the Fermi level within 0.5 eV of the gap.", "Doping only moves the Fermi level in the static crystal's bands, which is crude at 10²¹ per cm³. Phonon drag and polarons are left out, and whether the crystal can be so doped or so heated isn't calculated.", "The remaining notes are on the crystal's structure and ground state.", "r²SCAN binds monovalent Cu in oxides too weakly against divalent Cu and the metal, by about 0.1 eV for each Cu atom in our test against measurement. So it makes Cu₂O unstable against CuO and Cu, though the real one is stable.", "r²SCAN puts Cu's and Ag's filled d levels too high, so such a compound's gap is typically 0.8 to 1.5 eV too narrow, and can close."], "caution": "The crystal's structure or ground state is in some doubt; see the notes after the results.", "values": {"net_doping_per_cm3": [1e+18, 1e+19, 1e+20, 1e+21], "seebeck_coefficient_microvolt_per_K": {"300 K": [-458, -264, -96, -24], "600 K": [-546, -349, -164, -48], "900 K": [-599, -401, -211, -71]}, "seebeck_coefficient_with_scattering_by_density_of_states_microvolt_per_K": {"300 K": [-406, -218, -67, -10], "600 K": [-497, -301, -122, -21], "900 K": [-547, -350, -162, -32]}, "seebeck_coefficient_by_axis_microvolt_per_K": {"a": {"300 K": [-459, -265, -98, -25], "600 K": [-548, -351, -165, -50], "900 K": [-601, -404, -213, -73]}, "b": {"300 K": [-457, -263, -95, -23], "600 K": [-544, -347, -163, -46], "900 K": [-597, -400, -209, -68]}, "c": {"300 K": [-455, -261, -95, -24], "600 K": [-544, -347, -162, -48], "900 K": [-597, -399, -209, -71]}}, "conductivity_over_relaxation_time_1e18_per_ohm_m_s": {"300 K": [0.039, 0.39, 3.9, 32], "600 K": [0.038, 0.38, 3.7, 31], "900 K": [0.037, 0.37, 3.6, 31]}, "conductivity_over_relaxation_time_by_axis_1e18_per_ohm_m_s": {"a": {"300 K": [0.054, 0.54, 5.4, 46], "600 K": [0.053, 0.53, 5.3, 45], "900 K": [0.052, 0.52, 5.1, 45]}, "b": {"300 K": [0.04, 0.4, 3.9, 31], "600 K": [0.039, 0.39, 3.8, 31], "900 K": [0.037, 0.37, 3.6, 30]}, "c": {"300 K": [0.024, 0.24, 2.3, 18], "600 K": [0.023, 0.23, 2.2, 18], "900 K": [0.022, 0.22, 2.1, 18]}}, "fermi_level_above_the_conduction_band_bottom_eV": {"300 K": [-0.07, -0.01, 0.1, 0.44], "600 K": [-0.2, -0.08, 0.08, 0.43], "900 K": [-0.35, -0.17, 0.04, 0.42]}, "conductivity_mass_in_electron_masses": {"300 K": [0.72, 0.72, 0.73, 0.89], "600 K": [0.74, 0.74, 0.75, 0.9], "900 K": [0.76, 0.77, 0.78, 0.92]}, "seebeck_mass_in_electron_masses": {"300 K": [0.76, 0.76, 0.74, 0.81], "600 K": [0.75, 0.75, 0.75, 0.81], "900 K": [0.76, 0.76, 0.76, 0.81]}, "highest_power_factor_over_relaxation_time_1e10_W_per_m_K2_s": {"300 K": 3.9, "600 K": 10, "900 K": 18}, "doping_at_that_power_factor_per_cm3": {"300 K": 5e+19, "600 K": 1e+20, "900 K": 3e+20}, "seebeck_coefficient_at_that_power_factor_microvolt_per_K": {"300 K": -135, "600 K": -137, "900 K": -135}, "gap_of_these_bands_eV": 2.95}, "structure": {"cell": {"a": 10.842, "b": 5.227, "c": 5.051}, "sites": [["Cu", "8b", 0.2375, 0.0981, 0], ["Si", "4a", 0, 0.33, 0.5555], ["O", "4a", 0, 0.4152, 0.8668], ["O", "8b", 0.126, 0.1753, 0.4935]], "relaxed_in": "r²SCAN", "starting_structure": "a calculated one from the Open Quantum Materials Database"}, "ground_state": {"method": "r²SCAN", "program": "dft", "energy_above_hull_meV_per_atom": 149, "magnetic_order": "none"}, "notes_on_the_results": {"notes": ["The bands are r²SCAN's, corrected by a fit to HSE06's own levels at 54 k-points. Near the edges the fit misses a point that is left out of it by about 7 meV, on average.", "The bands have a gap of 2.95 eV, against a gap of 1.63 eV in r²SCAN with spin–orbit coupling.", "Within 0.3 eV of their bottom, the conduction bands have minima at Γ (one valley).", "The remaining notes are on the crystal's structure and ground state.", "The crystal's relaxation moved far from the starting structure."]}, "run_times": {"this_property": ["r²SCAN+SOC single point with band energies, 7 runs (12 atoms, 96 k-points): from 15 s (bands at 31 k-points) to 29 s (bands at 78 k-points) on 16 vCPUs, summing to 2.3 min.", "Gaussian-process model of a hybrid's correction to the bands, 4 runs: 2 s each on 4 vCPUs (Intel Xeon), summing to 8 s.", "HSE06+SOC single point with band energies, 3 runs (12 atoms, 36 k-points, light settings): from 81 s (bands at 12 k-points) to 2.1 min (bands at 18 k-points) on 16 vCPUs (AMD EPYC), summing to 4.9 min.", "BoltzTraP2, band interpolation and Boltzmann transport (12 atoms, 12 bands, 204 irreducible k-points): 6 s on 4 vCPUs (Intel Xeon).", "BoltzTraP2, band interpolation and search for valleys (12 atoms, 12 bands, 204 irreducible k-points): 3 s on 4 vCPUs (Intel Xeon).", "Together these used 1.9 vCPU-hours."]}}